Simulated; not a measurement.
{"formula": "Ni2Ta11Se8", "space_group": "Pnnm", "property": "plasma frequency and Fermi velocity", "method": {"name": "r²SCAN", "program": "The DFT code and BoltzTraP2 26.3.1", "known_error": "In our tests on 28 metals, its plasma frequencies missed the measured ones by 13% in the median and were mostly too high, most of all in the magnets Fe and FeSn, at 1.7 and 2.6 times the measured."}, "notes": ["BoltzTraP2 interpolated the bands from 880 irreducible k-points. The sums over the Fermi surface are at 300 K, without spin–orbit coupling. The plasma frequency is Drude's, unscreened. All electrons are taken to have one mean free path λ, which isn't calculated. Correlations that make electrons heavier are left out.", "These are the figures of the magnetic order that is given, and can change much with that order."], "caution": "The crystal's structure or ground state is in some doubt; see the notes after the results.", "structure": {"cell": {"a": 12.049, "b": 19.534, "c": 3.44}, "sites": [["Ni", "4g", 0.0911, 0.1294, 0], ["Ta", "2a", 0, 0, 0], ["Ta", "4g", 0.0555, 0.7589, 0], ["Ta", "4g", 0.3221, 0.5515, 0], ["Ta", "4g", 0.3227, 0.1452, 0], ["Ta", "4g", 0.3474, 0.7123, 0], ["Ta", "4g", 0.4362, 0.3849, 0], ["Se", "4g", 0.1112, 0.5543, 0], ["Se", "4g", 0.2068, 0.9454, 0], ["Se", "4g", 0.2825, 0.2858, 0], ["Se", "4g", 0.4624, 0.8242, 0]], "relaxed_in": "r²SCAN", "starting_structure": "a measured one from the Crystallography Open Database"}, "values": {"plasma_frequency_eV": 1.88, "rms_fermi_velocity_1e5_m_per_s": 2.05, "resistivity_times_mean_free_path_1e-16_ohm_m2": 33.1, "lowest_plasma_frequency_eV": 0.97, "highest_plasma_frequency_eV": 2.94, "resistivity_times_mean_free_path_along_best_axis_1e-16_ohm_m2": 14.7, "resistivity_times_mean_free_path_along_worst_axis_1e-16_ohm_m2": 88.8, "spin_polarisation_of_current_percent": 8}, "ground_state": {"method": "r²SCAN", "program": "dft", "energy_above_hull_meV_per_atom": 8, "magnetic_order": "ferromagnetic", "kind_of_order_is_decided_in_this_method": false}, "notes_on_the_results": {"notes": ["The plasma frequency is 2.94 eV along c, 0.98 along a and 0.97 along b, with a root mean square of 1.88.", "The resistivity times λ is 14.7 × 10⁻¹⁶ Ω m² along c, 86.4 along a and 88.8 along b, with a harmonic mean of 33.1.", "The mean plasma frequency is 1.38 eV for the majority spin and 1.27 eV for the minority spin, which add in squares. In these sums the two spins have 0.30 and 0.32 states per eV and atom, with root-mean-square velocities of 2.16 and 1.94 × 10⁵ m/s. With one relaxation time, the current's spin polarisation is 8%, in favour of the majority spin.", "The remaining notes are on the crystal's structure and ground state.", "The magnetic order is undecided, since the lowest states are too close to rank with confidence. DFT often gives a metal weak moments that the real one lacks, so this one's may not be real."]}, "run_times": {"this_property": ["r²SCAN single point with band energies, 17 runs (42 atoms, 120 k-points, spin-polarised): from 2.7 min (bands at 28 k-points) to 6.6 min (bands at 160 k-points) on 16 vCPUs (AMD EPYC), summing to 91 min.", "BoltzTraP2, band interpolation and Boltzmann transport, 5 runs (42 atoms): from 5 s (43 bands, 28 irreducible k-points) to 16 s (44 bands, 880 irreducible k-points) on 4 vCPUs (AMD EPYC), summing to 39 s.", "Together these used 24 vCPU-hours."]}}